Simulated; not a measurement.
{"formula": "FeNi6Cu", "space_group": "P4/mmm", "property": "relaxed structure and formation energy", "method": {"name": "r²SCAN", "program": "dft", "known_error": "On magnetic metals in our tests, it missed measured formation enthalpies by 0.08 eV per atom and volumes by 2% on average. Its competing phases and elements may have used any of our builds. Put on one zero, their energies agreed within 0.13 meV per atom in nine of ten, but about one magnetic run in fifty ended in another state."}, "notes": ["A learned potential took the relaxation's first steps, and DFT finished it. No distortion of lower symmetry was looked for, except any that an order of spins or orbitals brings, so the crystal may be unstable against one.", "The hull is built from a list of measured and predicted phases of these elements, in the same method. Most of those were relaxed by a learned potential and then loosely by DFT, which in a few left the potential's cell as it was.", "In our tests the cohesive energies of 22 transition metals missed by 0.4 eV per atom on average, and a compound carries its elements' errors in proportion.", "The states at the Fermi level are averaged over about 0.1 eV.", "A label such as Ni1 counts that element's sites, in the structure's order.", "The formation energy is relative to ferromagnetic bcc Fe, ferromagnetic fcc Ni and fcc Cu.", "Our list of phases has no other structure of this formula, so none was compared.", "r²SCAN puts the magnetic metals Cr, Fe and Co too low in energy beside many of their compounds, so one that has been made can seem unstable, most of all where that element is among its competing phases. In our tests, the formation energies of CoSb, Co₂P, Zr₂Co, HfCo₂, FeGe, FeSi and Cr₃Si lay about 0.1 to 0.2 eV per atom above measured ones, but those of Pt's alloys with Cr or Fe (CrPt₃, FePt, FePt₃ and Fe₃Pt) lay about as far below.", "r²SCAN can give a metal moments that are too large, or that the real one lacks, and can choose the wrong order."], "structure": {"cell": {"a": 3.507, "c": 6.996}, "sites": [["Fe", "1a", 0, 0, 0], ["Ni", "1c", 0.5, 0.5, 0], ["Ni", "1d", 0.5, 0.5, 0.5], ["Ni", "4i", 0, 0.5, 0.248], ["Cu", "1b", 0, 0, 0.5]], "relaxed_in": "r²SCAN", "before_relaxation": {"source": "a calculated one from the Alexandria database", "space_group": "P4/mmm", "cell": {"a": 3.545, "c": 7.072}, "sites": [["Fe", "1a", 0, 0, 0], ["Ni", "1c", 0.5, 0.5, 0], ["Ni", "1d", 0.5, 0.5, 0.5], ["Ni", "4i", 0, 0.5, 0.2471], ["Cu", "1b", 0, 0, 0.5]]}}, "values": {"formation_energy_eV_per_atom": -0.043, "energy_above_hull_meV_per_atom": 24, "cohesive_energy_eV_per_atom": 4.6, "band_gap_eV": 0.0, "states_at_fermi_level_per_eV_per_atom": 0.74, "unenhanced_sommerfeld_coefficient_mJ_per_K2_per_mol_of_atoms": 1.74, "density_g_per_cm3": 9.1, "volume_Å3_per_atom": 10.75, "magnetic_order": "ferromagnetic", "kind_of_order_is_decided_in_this_method": true, "net_moment_μB_per_formula_unit": 6.83, "dimensions_of_bonding": 3, "is_polar": false, "nearest_neighbours_Å": {"Fe–Ni": 2.47, "Ni–Ni": 2.47, "Ni–Cu": 2.48}, "neighbours": {"Fe": "12 Ni (8 at 2.47 and 4 at 2.48 Å) [cuboctahedron]", "Ni1": "8 Ni at 2.47 Å and 4 Fe at 2.48 Å [cuboctahedron]", "Ni2": "4 Cu at 2.48 Å and 8 Ni at 2.49 Å [cuboctahedron]", "Ni3": "2 Fe at 2.47 Å, 8 Ni (2 at 2.47, 4 at 2.48 and 2 at 2.49 Å) and 2 Cu at 2.49 Å [cuboctahedron]", "Cu": "12 Ni (4 at 2.48 and 8 at 2.49 Å) [cuboctahedron]"}, "shortest_distances_of_other_pairs_Å": {"Fe–Cu": 3.5, "Fe–Fe": 3.51, "Cu–Cu": 3.51}, "lowest_mixture_of_other_formulas": [{"formula": "FeNi8", "space_group": "I4/mmm", "share_of_atoms": 0.675, "formation_energy_eV_per_atom": -0.06, "structure_is_from": "Alexandria"}, {"formula": "FeNi3", "space_group": "Pm-3m", "share_of_atoms": 0.2, "formation_energy_eV_per_atom": -0.13, "structure_is_from": "the Materials Project"}, {"formula": "Cu", "share_of_atoms": 0.125}], "energy_above_that_mixture_meV_per_atom": 24}, "notes_on_the_results": {"notes": ["The relaxed crystal is itself among the listed phases, one from Alexandria."]}, "run_times": {"relaxation_and_ground_state": ["The learned potential PET-OMat, first guess at the structure, which DFT may not use (8 atoms): 13 s on 4 vCPUs (Intel Xeon).", "r²SCAN single point, 8 runs: from 9 s (8 atoms, 512 k-points, light settings) to 64 s (16 atoms, 256 k-points, spin-polarised, light settings) on 4 vCPUs (AMD EPYC), summing to 3.8 min.", "r²SCAN single point, 4 runs (spin-polarised): from 19 s (16 atoms, 256 k-points, light settings) to 40 s (32 atoms, 128 k-points, light settings) on 16 vCPUs (AMD EPYC), summing to 1.8 min.", "r²SCAN relaxation, 3 runs (spin-polarised): from 9 s (8 atoms, 432 k-points, 5 steps) to 27 s (16 atoms, 256 k-points, 4 steps) on 16 vCPUs (AMD EPYC), summing to 54 s.", "r²SCAN single point with band energies (8 atoms, 980 k-points, bands at 242 k-points, spin-polarised): 18 s on 16 vCPUs (AMD EPYC).", "Together these used 65 vCPU-minutes."]}}